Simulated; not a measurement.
{"formula": "La2O3", "space_group": "P-3m1", "property": "a dopant's or impurity's charge states, levels and formation energy", "of": {"defect": "Nb on La's site"}, "series": ["Guests on La's site in La2O3 (P-3m1)", "Nb on La's site in different crystals"], "results": {"r²SCAN": {"method": {"name": "r²SCAN supercell at one k-point, searched from several starting structures in PBEsol, corrected for its size, and set against HSE06's band edges, with the energies of the states that are stable or nearly so from a larger supercell of 120 atoms", "program": "VASP 6.6.1 for the supercells and the alignment of the band edges, and our DFT code for the host's permittivities, gap in HSE06 and competing phases, with our own scripts for the search, the relaxations and the size correction", "known_error": "As it's run here, against 33 measured levels of 4d and 5d metals on a site (21 in Si or Ge), this method was 0.18 eV off on average, or 14% of the gap (35% at worst), and mostly too high, where guessing mid-gap is 26% off. Any that it didn't find in the gap (5) count as at its edge. That passed our mark. The tests of the method as it's run here weren't blind: the calculation, and our rules for which values count, were refined after results on those cases had been seen, though nothing was fitted to them. Formation energies were checked only for 8 interstitial 3d metals in Si, and were 0.43 eV (16%) from measured ones on average, and mostly too low.", "formation_energies": "They are VASP's, all lowered by 0.12 eV, which is our DFT code's difference from it on single points at a charge of +2, each with its own elements. That is because VASP's PAW files here are lighter."}, "values": {"host_band_gap_in_HSE06_eV": 5.28, "stable_charges": [2, 1, 0, -1, -2], "further_charges_may_be_stable": true, "transition_levels": [{"charges": "+2/+1", "above_valence_band_eV": 3.88, "below_conduction_band_eV": 1.4}, {"charges": "+1/0", "above_valence_band_eV": 4.34, "below_conduction_band_eV": 0.94}, {"charges": "0/-1", "above_valence_band_eV": 4.36, "below_conduction_band_eV": 0.92}, {"charges": "-1/-2", "above_valence_band_eV": 4.93, "below_conduction_band_eV": 0.35}], "formation_energy_with_fermi_level_at_valence_band_top_eV": {"+2": -5.79, "+1": -1.91, "0": 2.44, "-1": 6.8, "-2": 11.73}, "formation_energy_with_fermi_level_in_mid_gap_eV": -0.5, "growth_for_these_energies": {"favours_the_defect": "most", "chemical_potentials_from_elements_at_0_K_eV": {"Nb": 0.0, "La": -2.14}, "in_equilibrium_with": ["elemental Nb", "solid La₃NbO₇ from the Materials Project"]}, "unpaired_electrons": {"+2": 0, "+1": 1, "0": null, "-1": 1, "-2": 0}, "capture_of_a_carrier": {"charge_before": 1, "captures": "hole", "zero_phonon_line_eV": 3.88, "relaxation_energy_eV": 1.14, "mean_phonon_energy_meV": 58, "huang_rhys_factor": 19.6, "classical_barrier_to_nonradiative_capture_eV": 1.64, "emission_peak_if_radiative_eV": 2.74, "emission_width_at_300_K_eV": 0.68}}, "bader_charges": {"method": "Bader's partition of r²SCAN's density in our DFT code, on VASP's structures and spins, in units of e. They are usually much smaller than formal charges.", "by_the_cell's_charge": {"+3": {"guest": 2.78, "atom_that_it_replaces": 2.09, "nearest_neighbours": [{"element": "O", "count": 5, "mean_charge": -1.29, "in_the_perfect_crystal": -1.38}]}, "+2": {"guest": 2.77, "atom_that_it_replaces": 2.09, "nearest_neighbours": [{"element": "O", "count": 5, "mean_charge": -1.3, "in_the_perfect_crystal": -1.38}]}, "+1": {"guest": 2.38, "atom_that_it_replaces": 2.09, "nearest_neighbours": [{"element": "O", "count": 5, "mean_charge": -1.33, "in_the_perfect_crystal": -1.38}]}, "0": {"guest": 2.03, "atom_that_it_replaces": 2.09, "nearest_neighbours": [{"element": "O", "count": 5, "mean_charge": -1.35, "in_the_perfect_crystal": -1.38}]}, "−1": {"guest": 1.51, "atom_that_it_replaces": 2.09, "nearest_neighbours": [{"element": "O", "count": 4, "mean_charge": -1.37, "in_the_perfect_crystal": -1.39}]}, "−2": {"guest": 1.37, "atom_that_it_replaces": 2.09, "nearest_neighbours": [{"element": "O", "count": 4, "mean_charge": -1.36, "in_the_perfect_crystal": -1.37}]}}}, "second_code": {"method": "Our DFT code repeated the stable states in r²SCAN as single points on VASP's structures and spins, with its own PAW files and its own energies of the elements. It then searched each for a lower electronic state, with the spin free and the atoms held. The structures, the band edges, any change in a larger supercell and any hydrogen-like estimate are taken from the first calculation, so those aren't checked.", "levels_above_valence_band": {"(+2/+1)": {"VASP_eV": 3.88, "dft_eV": 3.91, "difference_as_percent_of_the_gap": 0.5}, "(+1/0)": {"VASP_eV": 4.34, "dft_eV": 4.35, "difference_as_percent_of_the_gap": 0.2}, "(0/−1)": {"VASP_eV": 4.36, "dft_eV": 4.36, "difference_as_percent_of_the_gap": 0.0}, "(−1/−2)": {"VASP_eV": 4.93, "dft_eV": 4.91, "difference_as_percent_of_the_gap": -0.4}}, "formation_energy_from_the_elements_in_mid_gap": {"VASP_eV": 1.75, "dft_eV": 1.64, "difference_as_percent": -6.6}, "search_by_charge": {"+3": "It found no state more than 0.05 eV lower.", "+2": "It found no state more than 0.05 eV lower.", "+1": "It found no state more than 0.05 eV lower.", "0": "It found no state more than 0.05 eV lower.", "−1": "It found no state more than 0.05 eV lower.", "−2": "It found no state more than 0.05 eV lower."}}, "g0w0": {"method": "Our DFT code ran G₀W₀ from r²SCAN, without spin–orbit coupling, on the host's own cell, with a k-mesh of 5×5×4, and on the defect's closed shells, with the supercell's 60 sites and one k-point. A closed shell's quasiparticle gives the level with the atoms held, and our own code corrects that for the cell's size, taking its charge as a point. VASP's energy of the relaxation that follows is added where an electron leaves, and subtracted where one arrives. A level that takes several electrons at once is the mean of its steps. These levels weren't converged in the cell's size or checked against measurements, and a d or f level can depend strongly on the functional from which G₀W₀ starts.", "host's_gap_eV": 5.56, "levels": {"(+2/+1)": {"r²SCAN's_level_as_percent_of_HSE06's_gap": 73, "G₀W₀'s_level_above_its_valence_band_eV": 4.05, "as_percent_of_its_gap": 73, "steps": [{"from_charge": 2, "to_charge": 1, "G₀W₀'s_level_with_the_atoms_held_eV": 5.03, "r²SCAN's_relaxation_energy_eV": 1.09, "change_in_a_larger_supercell_eV": 0.1}]}, "(+1/0)": {"r²SCAN's_level_as_percent_of_HSE06's_gap": 82, "G₀W₀'s_level_above_its_valence_band_eV": 4.42, "as_percent_of_its_gap": 80, "steps": [{"from_charge": 0, "to_charge": 1, "G₀W₀'s_level_with_the_atoms_held_eV": 3.41, "r²SCAN's_relaxation_energy_eV": 0.95, "change_in_a_larger_supercell_eV": 0.06}]}, "(0/−1)": {"r²SCAN's_level_as_percent_of_HSE06's_gap": 82, "G₀W₀'s_level_above_its_valence_band_eV": 4.67, "as_percent_of_its_gap": 84, "steps": [{"from_charge": 0, "to_charge": -1, "G₀W₀'s_level_with_the_atoms_held_eV": 5.53, "r²SCAN's_relaxation_energy_eV": 0.92, "change_in_a_larger_supercell_eV": 0.05}]}, "(−1/−2)": {"r²SCAN's_level_as_percent_of_HSE06's_gap": 93, "G₀W₀'s_level_above_its_valence_band_eV": 5.05, "as_percent_of_its_gap": 91, "steps": [{"from_charge": -2, "to_charge": -1, "G₀W₀'s_level_with_the_atoms_held_eV": 4.0, "r²SCAN's_relaxation_energy_eV": 0.97, "change_in_a_larger_supercell_eV": 0.08}]}}}}, "HSE06": {"method": {"name": "HSE06 supercell at one k-point, with the atoms relaxed from where r²SCAN left them after a search in PBEsol, and also from where the other hybrid did, and corrected for its size, with r²SCAN's changes of energy in a larger supercell of 120 atoms", "program": "Our DFT code, after the semilocal runs in VASP 6.6.1, with our own scripts for the search, the relaxations and the size correction", "known_error": "As it's run here, against 33 measured levels of 4d and 5d metals on a site (21 in Si or Ge), this method was 0.12 eV off on average, or 10% of the gap (32% at worst), and mostly too high, where guessing mid-gap is 26% off. Any that it didn't find in the gap (6) count as at its edge. That passed our mark. The tests of the method as it's run here weren't blind: the calculation, and our rules for which values count, were refined after results on those cases had been seen, though nothing was fitted to them."}, "values": {"host_band_gap_eV": 5.23, "stable_charges": [2, 1, -1, -2], "further_charges_may_be_stable": true, "transition_levels": [{"charges": "+2/+1", "above_valence_band_eV": 3.9, "below_conduction_band_eV": 1.33}, {"charges": "+1/-1", "above_valence_band_eV": 4.32, "below_conduction_band_eV": 0.91}, {"charges": "-1/-2", "above_valence_band_eV": 5.08, "below_conduction_band_eV": 0.15}], "capture_of_a_carrier": {"charge_before": 1, "captures": "hole", "zero_phonon_line_eV": 3.9, "relaxation_energy_eV": 1.26, "mean_phonon_energy_meV": 60, "huang_rhys_factor": 21.0, "classical_barrier_to_nonradiative_capture_eV": 1.38, "emission_peak_if_radiative_eV": 2.64, "emission_width_at_300_K_eV": 0.71}}}, "DD-RSH-CAM": {"method": {"name": "DD-RSH-CAM supercell at one k-point, with the atoms relaxed from where r²SCAN left them after a search in PBEsol, and corrected for its size, with r²SCAN's changes of energy in a larger supercell of 120 atoms", "program": "Our DFT code, after the semilocal runs in VASP 6.6.1, with our own scripts for the search, the relaxations and the size correction", "known_error": "As it's run here, against 31 measured levels of 4d and 5d metals on a site (21 in Si or Ge), this method was 0.17 eV off on average, or 13% of the gap (32% at worst), and mostly too high, where guessing mid-gap is 25% off. Any that it didn't find in the gap (6) count as at its edge. That passed our mark. It gave no value for 2 more. The tests of the method as it's run here weren't blind: the calculation, and our rules for which values count, were refined after results on those cases had been seen, though nothing was fitted to them."}, "values": {"host_band_gap_eV": 6.23, "stable_charges": [2, 1, -1, -2], "further_charges_may_be_stable": true, "transition_levels": [{"charges": "+2/+1", "above_valence_band_eV": 4.59, "below_conduction_band_eV": 1.65}, {"charges": "+1/-1", "above_valence_band_eV": 4.99, "below_conduction_band_eV": 1.24}, {"charges": "-1/-2", "above_valence_band_eV": 5.91, "below_conduction_band_eV": 0.32}], "capture_of_a_carrier": {"charge_before": 1, "captures": "hole", "zero_phonon_line_eV": 4.59, "relaxation_energy_eV": 1.45, "mean_phonon_energy_meV": 62, "huang_rhys_factor": 23.5, "classical_barrier_to_nonradiative_capture_eV": 1.7, "emission_peak_if_radiative_eV": 3.14, "emission_width_at_300_K_eV": 0.77}}}}, "agreement": "The functionals r²SCAN, HSE06 and DD-RSH-CAM agree that this defect can turn positive (a donor level) or negative (an acceptor level), but not on its charges: in r²SCAN it is stable at a charge of +2, +1, 0, −1 and −2; in HSE06 and DD-RSH-CAM at +2, +1, −1 and −2. A level counts here however deep it is, and needn't dope the crystal. Further charges may be stable in each. Of the levels that can be compared, (−1/−2) differs most: r²SCAN, HSE06 and DD-RSH-CAM put it 93%, 97% and 95% of the way up their gaps, and differ by 4% of the gap. These results aren't independent: the hybrids start from r²SCAN's structures and spins, or from each other's, and try no other charge, and r²SCAN takes HSE06's band edges. At a charge of 0 their spins differ, with a net moment of 0 μB in r²SCAN, 0 μB in HSE06 and 2 μB in DD-RSH-CAM.", "formation_energy_from_the_elements_in_mid_gap": {"about": "The guest comes from its element at 0 K, and any atom that it replaces returns to its own, so no compound limits their chemical potentials. The Fermi level is in the middle of HSE06's gap, and each method has its own lowest charge there. The elements have r²SCAN's structures and magnetic orders in each method, but for weak moments and moves worth under 0.05 eV, and any change that r²SCAN found in a larger supercell is added in each. Unless it's noted otherwise, the r²SCAN and rev-vdW-DF2 values are VASP's, shifted by our DFT code's difference from it on single points in r²SCAN. The HSE06 value comes from the same code and supercells as its levels, with no dispersion forces. The rev-vdW-DF2 value comes from single points in VASP on r²SCAN's structures and spins, at each charge within 0.5 eV of the lowest in r²SCAN. HSE06's and rev-vdW-DF2's formation energies haven't been checked against measurements. HSE06's value rests on elemental La and Nb, and a hybrid is poorly suited to a metal with partly filled d bands.", "r²SCAN": {"program": "VASP, shifted towards our DFT code", "charge": 2, "energy_eV": 1.64}, "HSE06": {"program": "our DFT code", "charge": 2, "energy_eV": 1.5, "by_charge_with_fermi_level_at_valence_band_top_eV": {"+2": -3.73, "+1": 0.17, "−1": 8.82, "−2": 13.9}}, "rev-vdW-DF2": {"program": "VASP, shifted towards our DFT code", "charge": 2, "energy_eV": 2.0}, "agreement": {"on_the_sign": "they agree", "spread_eV": 0.5, "spread_as_percent_of_the_mean_size": 29}}, "explaining_quantities": {"about": "These are for the first supercell, and the charges that came out stable, except those whose energy is only an estimate. Each functional relaxes from the last one's structure, and stops once it's predicted to gain under 8 meV more (16 in r²SCAN, after its first step), so distances may be a few hundredths of an Å off its own minimum, or still the last one's. One k-point can split bonds that should be equal, by as much as 6% for a soft centre in a narrow gap, and so a splitting of that size doesn't show a real distortion. A guest's move off its site may be false too. Orbitals are Kohn–Sham ones at the supercell's one k-point, which misses the band edges, and count from that functional's own valence-band top with no correction for the cell's charge, so they aren't transition levels. The nearest atoms needn't all be bonded.", "host_band_edges_on_r²SCAN's_structure_with_the_mean_potentials_aligned": {"r²SCAN": {"valence_band_top_eV": 0.0, "conduction_band_bottom_eV": 4.24}, "HSE06": {"valence_band_top_eV": -0.69, "conduction_band_bottom_eV": 4.59}}, "host_static_permittivity_in_r²SCAN_principal_values": [26.0, 26.0, 26.7], "r²SCAN": {"moments_and_shares": "within VASP's atomic spheres", "nearest_atoms_of_the_replaced_atom_Å": {"O": [2.36, 2.36, 2.36, 2.45, 2.73, 2.73, 2.73]}, "by_charge": {"+3": {"is_settled": false, "nearest_atoms_Å": {"O": [1.89, 1.93, 1.94, 1.97, 2.03, 3.36, 3.37]}, "guest_off_its_site_Å": 0.41, "largest_move_of_a_host_atom_Å": 0.88, "the_cell's_moment_μB": 1, "moment_on_the_guest_μB": -0.01, "highest_filled_orbital": {"eV": 0.02, "percent_on_the_guest": 0}, "lowest_empty_orbital": {"eV": 0.11, "percent_on_the_guest": 0}}, "+2": {"nearest_atoms_Å": {"O": [1.9, 1.94, 1.94, 1.96, 2.04, 3.35, 3.38]}, "guest_off_its_site_Å": 0.41, "largest_move_of_a_host_atom_Å": 0.89, "the_cell's_moment_μB": 0, "highest_filled_orbital": {"eV": -0.01, "percent_on_the_guest": 0}, "lowest_empty_orbital": {"eV": 3.87, "percent_on_the_guest": 60}}, "+1": {"nearest_atoms_Å": {"O": [1.96, 1.97, 2.03, 2.09, 2.15, 3.33, 3.39]}, "guest_off_its_site_Å": 0.42, "largest_move_of_a_host_atom_Å": 0.65, "the_cell's_moment_μB": 1, "moment_on_the_guest_μB": 0.59, "highest_filled_orbital": {"eV": 2.75, "percent_on_the_guest": 68}, "lowest_empty_orbital": {"eV": 4.02, "percent_on_the_guest": 74}}, "0": {"is_settled": false, "nearest_atoms_Å": {"O": [1.97, 1.97, 2.0, 2.17, 2.25], "La": [3.44, 3.46]}, "guest_off_its_site_Å": 0.54, "largest_move_of_a_host_atom_Å": 0.61, "the_cell's_moment_μB": 0, "highest_filled_orbital": {"eV": 3.07, "percent_on_the_guest": 59}, "lowest_empty_orbital": {"eV": 4.25, "percent_on_the_guest": 22}}, "-1": {"nearest_atoms_Å": {"O": [1.95, 1.96, 2.11, 2.16, 3.35], "La": [3.28, 3.32]}, "guest_off_its_site_Å": 0.86, "largest_move_of_a_host_atom_Å": 0.4, "the_cell's_moment_μB": 1, "moment_on_the_guest_μB": 0.64, "highest_filled_orbital": {"eV": 3.1, "percent_on_the_guest": 72}, "lowest_empty_orbital": {"eV": 4.3, "percent_on_the_guest": 41}}, "-2": {"nearest_atoms_Å": {"O": [1.9, 2.03, 2.05, 2.24, 3.45], "La": [3.16, 3.51]}, "guest_off_its_site_Å": 0.69, "largest_move_of_a_host_atom_Å": 1.27, "the_cell's_moment_μB": 0, "highest_filled_orbital": {"eV": 3.28, "percent_on_the_guest": 43}, "lowest_empty_orbital": {"eV": 4.21, "percent_on_the_guest": 9}}}}, "HSE06": {"moments_and_shares": "Hirshfeld's and Voronoi's, in our DFT code", "nearest_atoms_of_the_replaced_atom_Å": {"O": [2.36, 2.36, 2.36, 2.44, 2.73, 2.73, 2.73]}, "by_charge": {"+3": {"is_settled": false, "nearest_atoms_Å": {"O": [1.87, 1.93, 1.95, 1.95, 2.02, 3.25, 3.41]}, "guest_off_its_site_Å": 0.39, "largest_move_of_a_host_atom_Å": 1.03, "the_cell's_moment_μB": 1, "moment_on_the_guest_μB": 0.0, "highest_filled_orbital": {"eV": 0.0, "percent_on_the_guest": 0}, "lowest_empty_orbital": {"eV": 1.88, "percent_on_the_guest": 1}}, "+2": {"nearest_atoms_Å": {"O": [1.88, 1.93, 1.93, 1.95, 2.03, 3.36, 3.39]}, "guest_off_its_site_Å": 0.41, "largest_move_of_a_host_atom_Å": 0.91, "the_cell's_moment_μB": 0, "highest_filled_orbital": {"eV": -0.01, "percent_on_the_guest": 0}, "lowest_empty_orbital": {"eV": 5.04, "percent_on_the_guest": 40}}, "+1": {"nearest_atoms_Å": {"O": [1.95, 1.95, 2.02, 2.08, 2.13, 3.35, 3.41]}, "guest_off_its_site_Å": 0.44, "largest_move_of_a_host_atom_Å": 0.68, "the_cell's_moment_μB": 1, "moment_on_the_guest_μB": 0.7, "highest_filled_orbital": {"eV": 2.96, "percent_on_the_guest": 57}, "lowest_empty_orbital": {"eV": 5.21, "percent_on_the_guest": 22}}, "-1": {"nearest_atoms_Å": {"O": [1.95, 1.96, 2.11, 2.17], "La": [3.27, 3.32, 3.38]}, "guest_off_its_site_Å": 0.89, "largest_move_of_a_host_atom_Å": 0.39, "the_cell's_moment_μB": 1, "moment_on_the_guest_μB": 0.78, "highest_filled_orbital": {"eV": 3.31, "percent_on_the_guest": 64}, "lowest_empty_orbital": {"eV": 5.4, "percent_on_the_guest": 13}}, "-2": {"nearest_atoms_Å": {"O": [1.9, 2.04, 2.07, 2.25, 3.46], "La": [3.11, 3.49]}, "guest_off_its_site_Å": 0.7, "largest_move_of_a_host_atom_Å": 1.25, "the_cell's_moment_μB": 0, "highest_filled_orbital": {"eV": 3.7, "percent_on_the_guest": 37}, "lowest_empty_orbital": {"eV": 5.21, "percent_on_the_guest": 9}}}}, "DD-RSH-CAM": {"moments_and_shares": "Hirshfeld's and Voronoi's, in our DFT code", "nearest_atoms_of_the_replaced_atom_Å": {"O": [2.36, 2.36, 2.36, 2.44, 2.73, 2.73, 2.73]}, "by_charge": {"+3": {"is_settled": false, "nearest_atoms_Å": {"O": [1.85, 1.92, 1.93, 1.94, 2.01, 3.27, 3.43]}, "guest_off_its_site_Å": 0.4, "largest_move_of_a_host_atom_Å": 1.02, "the_cell's_moment_μB": 1, "moment_on_the_guest_μB": -0.01, "highest_filled_orbital": {"eV": -0.02, "percent_on_the_guest": 0}, "lowest_empty_orbital": {"eV": 3.69, "percent_on_the_guest": 1}}, "+2": {"nearest_atoms_Å": {"O": [1.87, 1.92, 1.92, 1.93, 2.02, 3.39, 3.42]}, "guest_off_its_site_Å": 0.41, "largest_move_of_a_host_atom_Å": 0.94, "the_cell's_moment_μB": 0, "highest_filled_orbital": {"eV": -0.02, "percent_on_the_guest": 0}, "lowest_empty_orbital": {"eV": 6.21, "percent_on_the_guest": 29}}, "+1": {"nearest_atoms_Å": {"O": [1.94, 1.95, 2.01, 2.08, 2.12, 3.38, 3.43]}, "guest_off_its_site_Å": 0.44, "largest_move_of_a_host_atom_Å": 0.69, "the_cell's_moment_μB": 1, "moment_on_the_guest_μB": 0.72, "highest_filled_orbital": {"eV": 3.01, "percent_on_the_guest": 59}, "lowest_empty_orbital": {"eV": 6.28, "percent_on_the_guest": 17}}, "-1": {"nearest_atoms_Å": {"O": [1.94, 1.95, 2.11, 2.16], "La": [3.27, 3.31, 3.37]}, "guest_off_its_site_Å": 0.89, "largest_move_of_a_host_atom_Å": 0.42, "the_cell's_moment_μB": 1, "moment_on_the_guest_μB": 0.8, "highest_filled_orbital": {"eV": 3.58, "percent_on_the_guest": 52}, "lowest_empty_orbital": {"eV": 6.45, "percent_on_the_guest": 5}}, "-2": {"nearest_atoms_Å": {"O": [1.89, 2.03, 2.06, 2.25, 3.46], "La": [3.1, 3.48]}, "guest_off_its_site_Å": 0.7, "largest_move_of_a_host_atom_Å": 1.26, "the_cell's_moment_μB": 0, "highest_filled_orbital": {"eV": 4.04, "percent_on_the_guest": 37}, "lowest_empty_orbital": {"eV": 6.25, "percent_on_the_guest": 8}}}}}, "structure": {"host": {"relaxed_in": "r²SCAN", "relaxed_by": "our DFT code", "cell": {"a": 3.935, "c": 6.127}, "sites": [["La", "2d", "1/3", "2/3", 0.2462], ["O", "1a", 0, 0, 0], ["O", "2d", "1/3", "2/3", 0.6461]], "starting_structure": "a calculated one from the Materials Project"}, "defect_in_r²SCAN": {"supercell_vectors_Å": [[7.871, 0.0, -6.127], [-3.935, 6.816, -6.127], [3.935, 6.816, 6.127]], "the_16_nearest_atoms_from_the_guest_by_charge_Å": {"+3, not settled": [["O", -1.65, -0.88, -0.25], ["O", -0.25, 1.88, 0.37], ["O", 1.49, -1.17, 0.38], ["O", 1.07, 0.6, -1.54], ["O", -0.21, -0.12, 2.02], ["O", -0.14, -2.7, -2.0], ["O", -2.39, 1.33, -1.97], ["La", -0.17, 2.15, 2.89], ["La", 1.72, -1.31, 2.89], ["La", 3.72, -0.25, -0.25], ["La", 1.72, 3.31, -0.34], ["La", -2.17, -1.2, 2.95], ["La", -0.31, 2.09, -3.34], ["La", -2.18, 3.31, -0.28], ["La", 1.71, -3.59, -0.37], ["La", 1.69, -1.31, -3.38]], "+2": [["O", -1.66, -0.92, -0.11], ["O", 1.52, -1.15, 0.37], ["O", -0.22, 1.89, 0.39], ["O", 1.04, 0.6, -1.55], ["O", -0.16, -0.09, 2.03], ["O", -2.37, 1.34, -1.94], ["O", -0.11, -2.7, -2.03], ["La", 1.75, -1.31, 2.88], ["La", -0.14, 2.16, 2.9], ["La", 1.73, 3.31, -0.36], ["La", 3.75, -0.25, -0.27], ["La", -2.14, -1.2, 2.88], ["La", -2.16, 3.28, -0.32], ["La", -0.34, 2.09, -3.34], ["La", 1.71, -3.57, -0.39], ["La", 1.69, -1.32, -3.37]], "+1": [["O", -1.82, -0.63, 0.35], ["O", 1.81, -0.66, 0.38], ["O", -0.01, -1.4, -1.46], ["O", 0.04, 2.08, 0.22], ["O", -0.01, 0.26, 2.13], ["O", 2.27, 1.52, -1.91], ["O", -2.25, 1.59, -1.97], ["La", 1.92, -0.87, 2.91], ["La", -1.99, -0.8, 2.88], ["La", 1.98, -3.06, -0.3], ["La", -2.04, -3.02, -0.27], ["La", 0.03, 2.5, 2.85], ["La", 1.97, -0.7, -3.27], ["La", -2.0, -0.75, -3.31], ["La", 3.94, 0.32, -0.28], ["La", -3.97, 0.37, -0.33]], "0, not settled": [["O", -1.89, -0.46, 0.26], ["O", 1.89, -0.49, 0.29], ["O", -0.01, -1.37, -1.46], ["O", -0.01, 0.49, 2.12], ["O", 0.05, 2.24, 0.22], ["La", 1.87, -0.74, 2.79], ["La", -1.94, -0.68, 2.78], ["O", 2.28, 1.69, -1.98], ["La", -1.99, -2.88, -0.28], ["O", -2.27, 1.74, -2.04], ["La", 1.95, -2.91, -0.32], ["La", 0.04, 2.67, 2.84], ["La", 1.99, -0.57, -3.3], ["La", -2.01, -0.61, -3.34], ["La", 3.98, 0.45, -0.34], ["La", -3.99, 0.5, -0.38]], "-1": [["O", -1.92, -0.28, 0.21], ["O", 1.93, -0.27, 0.26], ["O", -0.01, 0.86, 1.93], ["O", 0.02, -1.37, -1.67], ["La", 1.92, -2.65, -0.27], ["La", -1.98, -2.65, -0.3], ["O", 0.05, 3.33, 0.38], ["La", 1.91, -0.33, 2.8], ["La", -1.94, -0.33, 2.78], ["O", 2.32, 2.06, -1.91], ["O", -2.26, 2.14, -1.95], ["La", -1.95, -0.25, -3.23], ["La", 1.99, -0.23, -3.24], ["O", -0.03, -3.86, 0.3], ["O", 2.03, -2.6, 2.12], ["O", -2.06, -2.61, 2.12]], "-2": [["O", -0.03, 1.52, -1.15], ["O", -1.68, -1.15, 0.03], ["O", 1.67, -1.2, 0.0], ["O", -0.01, -0.54, 2.17], ["La", 0.01, 1.86, 2.55], ["O", 2.45, 0.91, -2.25], ["La", 2.07, -1.34, 2.49], ["O", -2.5, 0.99, -2.27], ["La", -2.09, -1.33, 2.5], ["O", -0.15, -2.77, -2.35], ["La", 1.91, 3.06, -0.65], ["La", -2.03, 3.07, -0.67], ["La", 3.87, -0.17, -0.63], ["La", -3.91, -0.19, -0.66], ["O", 1.78, 3.23, 1.72], ["O", -1.79, 3.22, 1.77]]}}}, "notes": {"on all the methods": ["Charges from +3 to −2 were calculated, in a supercell of 60 atoms whose images lie 10.0 Å apart. There, at one mean-value k-point, away from Γ, VASP relaxed 109 defect structures with PBEsol, and then, with r²SCAN, the best at each charge that the defect held. A relaxation stops, often at its first step in the second functional, once it is predicted to gain under 4 meV more in the first or 8 meV in the second (16 after its first step), and that gain is counted. One that runs out of steps may have up to 50 meV left. The size correction (after Kumagai and Oba) uses a static permittivity of 26 to 27 by axis. Of the structures in PBEsol, 72 began from random distortions, at charges of +3, +2, +1, 0, −1 and −2, and three of these came to no usable end. Where PBEsol left other forms near the best there, the lowest few were relaxed in r²SCAN too. Last, five in PBEsol began from the best structure of a nearby charge. That stage, with its finds carried to nearby charges, lowered the first supercell's own state by 0.07 eV at −2. Since the first supercell's size can decide between close structures, two more of them, at charges of 0 and −2, were relaxed in r²SCAN in a larger one too. No clearly lower state came of that.", "Only the nearest neighbours are listed, so longer bonds may be left out.", "Every value leaves out spin–orbit coupling, which in r²SCAN hardly changes the host's gap.", "The host was relaxed with its symmetry kept. On a coarser k-mesh that both codes took, VASP's gap with the supercell's PAW files differs from our DFT code's in HSE06 by +0.012 eV (+0.2%), and in DD-RSH-CAM by +0.013 eV (+0.2%).", "DD-RSH-CAM's share of exact exchange comes from the electronic permittivity in r²SCAN, and wasn't made self-consistent. Fitted to the screening in the random-phase approximation on r²SCAN's bands, its inverse range is 1.44 Å⁻¹.", "The search can still miss a lower structure. In 91 settled defects of a random sample, twelve further random starting structures at each charge that they held lowered the least energy at some Fermi level by over 0.1 eV in 11, in r²SCAN's first supercell. The median of those falls was 0.4 eV (17% of the gap), and the largest 1.9 eV. Counting unstable charges too, 27 of 424 states fell by over 0.1 eV. This record's values include no such further random structures.", "At a charge of −2, the stage with random starts replaced the search's earlier state, for a gain of under 0.5 eV. That earlier state may not have gone on to any larger supercell or hybrid, where it could be the lower. ", "To scale any error here, 0.1 eV is 1.9% of this crystal's gap in HSE06. The tests and other runs of ours that the methods' notes cite mostly used earlier builds of the programs."], "on r²SCAN": ["Aligned by the mean electrostatic potential, HSE06's valence-band top lies 0.69 eV below r²SCAN's, and its conduction-band bottom 0.35 eV above r²SCAN's, whose gap is 4.24 eV with the supercell's settings. Unless it is said below, a deep level stays put while those edges move, so its depth changes by that edge's shift.", "With r²SCAN, VASP also relaxed the states that are stable or nearly so in a larger supercell, of 120 atoms whose images lie 13.6 Å apart, and corrected them likewise. That changed their energies by −0.16 eV at +2, −0.06 eV at +1, +0.01 eV at 0, +0.06 eV at −1 and +0.14 eV at −2. One more state was run in that cell, but at a charge of +3, a carrier that was held in the first cell didn't stay localised there by our test, which can be too strict, so its energy is less sure. The results include those changes, while the structures and the relaxation that follows a capture are the first cell's. Any other charge takes the change of the nearest one that was repeated. Counting from the valence-band top, the first cell alone gave (+3/+2) at 0.53 eV; (+2/+1) at 3.78 eV; (+1/0) at 4.28 eV; (0/−1) at 4.31 eV; (−1/−2) at 4.85 eV. Not all of that is settled. A still larger cell might move (+2/+1) and the formation energy by up to as much again, either way.", "At a charge of +2, it has 5 O at 1.90 to 2.04 Å, where La had 7 O at 2.37 to 2.73 Å (of which 2 O are now 3.35 to 3.38 Å away), and lies 0.4 Å off the site, and 2 O atoms have moved 0.7 to 0.9 Å towards the defect's site. At a charge of +1, with one unpaired electron and 78% of the atoms' spin on one Nb, it has 5 O at 1.96 to 2.15 Å, where La had 7 O at 2.37 to 2.73 Å (of which 2 O are now 3.33 to 3.39 Å away), and lies 0.4 Å off the site. At a charge of +3, with one unpaired electron and 53% of the atoms' spin on two O, it has 5 O at 1.89 to 2.03 Å, where La had 7 O at 2.37 to 2.73 Å (of which 2 O are now 3.36 Å away), and lies 0.4 Å off the site, and 2 O atoms have moved 0.8 to 0.9 Å towards the defect's site. At a charge of 0, it has 5 O at 1.97 to 2.25 Å, where La had 7 O at 2.37 to 2.73 Å (of which 2 O are now 3.47 to 3.51 Å away), and lies 0.5 Å off the site. At a charge of −1, with one unpaired electron and 77% of the atoms' spin on one Nb, it has 4 O at 1.95 to 2.16 Å, where La had 7 O at 2.37 to 2.73 Å (of which 3 O are now 3.35 to 3.67 Å away), and lies 0.9 Å off the site.", "At a charge of +1 the defect can capture a hole from the valence-band top, which frees 3.88 eV. The atoms then move, by 3.3 amu^½ Å in mass-weighted distance, and give 1.14 eV to phonons, so the emission peaks at 2.74 eV. Of that relaxation, 0.36 eV is the correction for the cell's size, mostly for the ions' polarisation beyond it. The motion and its forces are only those within the cell. By the forces that set off that motion, the phonons' mean energy is 58 meV, and so the Huang–Rhys factor is 20. That makes the band 0.61 eV wide at half its height in the cold, and 0.68 eV at 300 K. The two states' parabolas cross 1.6 eV up, which is the classical barrier to capture without light. Any error in HSE06's gap passes into these energies. Stiff modes rule the phonons' mean energy, so the Huang–Rhys factor is a lower bound. This isn't the light of a transition within Nb's own d or f shells, which wasn't calculated. The hole is taken from its band's edge, though by this method it first traps itself in this crystal, by 0.55 eV, which would lower the zero-phonon line by as much. In our tests of an earlier version of this method in GaN, emission peaks were 0.15 to 0.9 eV too low, or 4 to 26% of its gap.", "Where Nb has a partly filled d or f shell, its levels are less sure, since r²SCAN misplaces such a shell. The spin isn't settled, since in the first supercell, with two unpaired electrons the charge of 0 lies only about 0.06 eV higher than with none. Much of the conduction-band bottom lies on La, whose 4f levels r²SCAN misplaces, so the defect's levels are less sure than usual.", "At a charge of +3 the last hole lies on the host, is repelled by the defect, and is bound by less than the valence-band top moves from r²SCAN to HSE06, so that charge isn't counted. Whether a charge more positive than +2 is stable isn't known, since that turns on an energy that this method can't give.", "These numbers aren't settled, and are only for information. With the Fermi level at the valence-band top, the formation energy came out at −6.31 eV at a charge of +3. Counted from the valence-band top, the runs put the level (+3/+2) at 0.53 eV.", "O₂ is taken as no richer than at 1000 K and 1 bar, and all else is at 0 K. With the Fermi level less than 2.89 eV above the valence-band top its energy is below zero, so it would form until it had pushed the Fermi level back.", "The charge 0 is stable by only 0.01 eV, which is within this method's error, so it may not be stable at all. Its structure at a charge of −2 isn't described here, and may differ by bonds that are broken or made. HSE06 often makes so wide a gap too narrow, by a few tenths of an eV or, in the widest, by over 2 eV, so levels may lie further from one edge or both than is given, and one just inside the true gap may be missed. The edges' error also passes into the formation energies of charged states, and of those with a shallow or localised carrier.", "The chemical potentials rest on energies at 0 K in r²SCAN, by our DFT code, of the elements, the host and any competing phases, each relaxed within its symmetry and searched for lower magnetic states in small cells. Those phases were picked from lists of known and predicted crystals by earlier calculations and learned potentials' estimates, so one may have been missed. Unmeasured cells that seem to be only the host with a little of the guest weren't counted."], "on HSE06": ["Our DFT code then relaxed the perfect cell and nine of the defect's structures in HSE06, on the same lattice. The perfect cell's atoms moved by up to 0.01 Å, which gained 0.01 eV, and the defect's structures were given the same moves beforehand. The valence-band top and the gap of 5.23 eV are HSE06's by our DFT code for the crystal's own cell, whose atoms were relaxed likewise, but on a k-mesh and with its symmetry kept. That narrowed the gap by 0.05 eV.", "A charge of +3 isn't counted, since in r²SCAN the last carrier at +3 lies on the host, and is repelled by the defect.", "At each structure's end our DFT code searched for a lower electronic state, with the net spin free. The atoms were held in that search, so it can miss a state that is lower only once they have moved. For the states that count it found none more than 0.03 eV lower.", "At a charge of 0 the defect was also relaxed from the structure and spin that it has in DD-RSH-CAM, which gave no clearly lower state that it holds tightly.", "With r²SCAN, VASP also relaxed the states that are stable or nearly so in a larger supercell, of 120 atoms whose images lie 13.6 Å apart, and corrected them likewise. That changed their energies by −0.16 eV at +2, −0.06 eV at +1, +0.01 eV at 0, +0.06 eV at −1 and +0.14 eV at −2. One more state was run in that cell, but at a charge of +3, a carrier that was held in the first cell didn't stay localised there by our test, which can be too strict, so its energy is less sure. HSE06 wasn't run in that cell, and its energies at those charges are given the same changes. A still larger cell might move a level by up to as much again, either way. Any other charge takes the change of the nearest one that was repeated.", "As the Fermi level rises through the gap, the defect's charge seems to go from +3 to +2, then +1, then −1, then −2. (+3/+2) isn't settled, and came out 0.52 eV above the valence-band top and 4.72 eV below the conduction-band bottom. (+2/+1) lies 3.90 eV above the valence-band top and 1.33 eV below the conduction-band bottom. (+1/−1) lies 4.32 eV above the valence-band top and 0.91 eV below the conduction-band bottom. It takes more than one electron at once, but there the charge 0 lies 0.04 eV higher, so near that a negative U isn't shown. (−1/−2) lies 5.08 eV above the valence-band top and 0.15 eV below the conduction-band bottom.", "Counting from the valence-band top, the study from r²SCAN's energies, in HSE06's gap of 5.28 eV on r²SCAN's structure, has (+3/+2) at 0.53 eV; (+2/+1) at 3.88 eV; (+1/0) at 4.34 eV; (0/−1) at 4.36 eV; (−1/−2) at 4.93 eV. Not all of that study's levels are settled.", "At a charge of +2, it has 5 O at 1.88 to 2.03 Å, where La had 7 O at 2.36 to 2.73 Å (of which 2 O are now 3.36 to 3.39 Å away), and lies 0.4 Å off the site, and 2 O atoms have moved 0.8 to 0.9 Å towards the defect's site. At a charge of +3, with one unpaired electron and 80% of the atoms' spin on one O, it has 5 O at 1.87 to 2.02 Å, where La had 7 O at 2.36 to 2.73 Å (of which 2 O are now 3.25 to 3.41 Å away), and lies 0.4 Å off the site, and 2 O atoms have moved 0.8 to 1.0 Å towards the defect's site. At a charge of +1, with one unpaired electron and 70% of the atoms' spin on one Nb, it has 5 O at 1.95 to 2.13 Å, where La had 7 O at 2.36 to 2.73 Å (of which 2 O are now 3.35 to 3.41 Å away), and lies 0.4 Å off the site. At a charge of −1, with one unpaired electron and 73% of the atoms' spin on one Nb, it has 4 O at 1.95 to 2.17 Å, where La had 7 O at 2.36 to 2.73 Å (of which 3 O are now 3.38 to 3.70 Å away), and lies 0.9 Å off the site. At a charge of −2, it has 4 O at 1.90 to 2.25 Å, where La had 7 O at 2.36 to 2.73 Å (of which 3 O are now 3.46 to 3.68 Å away), and lies 0.7 Å off the site, and one O atom has moved 1.2 Å off its site.", "The defect's own relaxation in HSE06 gained 0.31 eV at +3, 0.03 eV at +2, 0.02 eV at +1, 0.03 eV at 0, 0.03 eV at −1 and 0.03 eV at −2.", "At a charge of +1 the defect can capture a hole from the valence-band top, which frees 3.90 eV. The atoms then move, by 3.4 amu^½ Å in mass-weighted distance, and give 1.26 eV to phonons, so the emission peaks at 2.64 eV. Of that relaxation, 0.37 eV is the correction for the cell's size, mostly for the ions' polarisation beyond it. The motion and its forces are only those within the cell. By the forces that set off that motion, the phonons' mean energy is 60 meV, and so the Huang–Rhys factor is 21. That makes the band 0.65 eV wide at half its height in the cold, and 0.71 eV at 300 K. The two states' parabolas cross 1.4 eV up, which is the classical barrier to capture without light. Any error in HSE06's gap passes into these energies. Stiff modes rule the phonons' mean energy, so the Huang–Rhys factor is a lower bound. This isn't the light of a transition within Nb's own d or f shells, which wasn't calculated. This hybrid's light, as it's calculated here, wasn't checked against measurement.", "Where Nb has a partly filled d or f shell, its levels are less sure, since its starting structures and spins come from semilocal functionals, and a hybrid too can misplace such a shell. Much of the conduction-band bottom lies on La, whose 4f levels r²SCAN misplaces, so the defect's levels are less sure than usual. That near the conduction-band bottom, and at so high a charge, (−1/−2) may not lie in the gap at all, given the error of the correction for the cell's size.", "HSE06 often makes so wide a gap too narrow, by a few tenths of an eV or, in the widest, by over 2 eV, so levels may lie further from one edge or both than is given, and one just inside the true gap may be missed.", "The search can miss holes that are trapped on separate anions, and the hybrid was given a further start for them only where its notes say so, on one choice of atoms. So a state with several holes may lie lower than any here, by some tenths of an eV or more, which would move or add levels on the valence band's side."], "on DD-RSH-CAM": ["Our DFT code then relaxed the perfect cell and eight of the defect's structures in DD-RSH-CAM, on the same lattice. The perfect cell's atoms moved by up to 0.01 Å, which gained 0.03 eV, and the defect's structures were given the same moves beforehand. The valence-band top and the gap of 6.23 eV are DD-RSH-CAM's by our DFT code for the crystal's own cell, whose atoms were relaxed likewise, but on a k-mesh and with its symmetry kept. That narrowed the gap by 0.07 eV. DD-RSH-CAM's share of exact exchange falls from 100% at short range to 22% at long range, which is the inverse of the crystal's electronic permittivity, and is half way between at 0.3 Å.", "A charge of +3 isn't counted, since in r²SCAN the last carrier at +3 lies on the host, and is repelled by the defect.", "At each structure's end our DFT code searched for a lower electronic state, with the net spin free. The atoms were held in that search, so it can miss a state that is lower only once they have moved. For the states that count it found none more than 0.03 eV lower.", "With r²SCAN, VASP also relaxed the states that are stable or nearly so in a larger supercell, of 120 atoms whose images lie 13.6 Å apart, and corrected them likewise. That changed their energies by −0.16 eV at +2, −0.06 eV at +1, +0.01 eV at 0, +0.06 eV at −1 and +0.14 eV at −2. One more state was run in that cell, but at a charge of +3, a carrier that was held in the first cell didn't stay localised there by our test, which can be too strict, so its energy is less sure. DD-RSH-CAM wasn't run in that cell, and its energies at those charges are given the same changes. A still larger cell might move a level by up to as much again, either way. Any other charge takes the change of the nearest one that was repeated.", "As the Fermi level rises through the gap, the defect's charge seems to go from +3 to +2, then +1, then −1, then −2. (+3/+2) isn't settled, and came out 1.50 eV above the valence-band top and 4.73 eV below the conduction-band bottom. (+2/+1) lies 4.59 eV above the valence-band top and 1.65 eV below the conduction-band bottom. (+1/−1) lies 4.99 eV above the valence-band top and 1.24 eV below the conduction-band bottom. It takes more than one electron at once, but there the charge 0 lies 0.04 eV higher, so near that a negative U isn't shown. (−1/−2) lies 5.91 eV above the valence-band top and 0.32 eV below the conduction-band bottom.", "Counting from the valence-band top, the study from r²SCAN's energies, in HSE06's gap of 5.3 eV, has (+3/+2) at 0.53 eV; (+2/+1) at 3.88 eV; (+1/0) at 4.34 eV; (0/−1) at 4.36 eV; (−1/−2) at 4.93 eV. That puts (+3/+2) 4.76 eV, (+2/+1) 1.40 eV, (+1/0) 0.94 eV, (0/−1) 0.92 eV and (−1/−2) 0.35 eV below HSE06's conduction-band bottom. Not all of that study's levels are settled.", "At a charge of +2, it has 5 O at 1.87 to 2.02 Å, where La had 7 O at 2.36 to 2.73 Å (of which 2 O are now 3.39 to 3.42 Å away), and lies 0.4 Å off the site, and 2 O atoms have moved 0.8 to 0.9 Å towards the defect's site. At a charge of +3, with one unpaired electron and 85% of the atoms' spin on one O, it has 5 O at 1.85 to 2.01 Å, where La had 7 O at 2.36 to 2.73 Å (of which 2 O are now 3.27 to 3.43 Å away), and lies 0.4 Å off the site, and 2 O atoms have moved 0.9 to 1.0 Å towards the defect's site. At a charge of +1, with one unpaired electron and 72% of the atoms' spin on one Nb, it has 5 O at 1.94 to 2.12 Å, where La had 7 O at 2.36 to 2.73 Å (of which 2 O are now 3.38 to 3.43 Å away), and lies 0.4 Å off the site. At a charge of −1, with one unpaired electron and 74% of the atoms' spin on one Nb, it has 4 O at 1.94 to 2.16 Å, where La had 7 O at 2.36 to 2.73 Å (of which 3 O are now 3.43 to 3.72 Å away), and lies 0.9 Å off the site. At a charge of −2, it has 4 O at 1.89 to 2.25 Å, where La had 7 O at 2.36 to 2.73 Å (of which 3 O are now 3.46 to 3.69 Å away), and lies 0.7 Å off the site, and one O atom has moved 1.3 Å off its site.", "The defect's own relaxation in DD-RSH-CAM gained 0.40 eV at +3, 0.08 eV at +2, 0.04 eV at +1, 0.03 eV at 0, 0.04 eV at −1 and 0.05 eV at −2.", "At a charge of +1 the defect can capture a hole from the valence-band top, which frees 4.59 eV. The atoms then move, by 3.7 amu^½ Å in mass-weighted distance, and give 1.45 eV to phonons, so the emission peaks at 3.14 eV. Of that relaxation, 0.39 eV is the correction for the cell's size, mostly for the ions' polarisation beyond it. The motion and its forces are only those within the cell. By the forces that set off that motion, the phonons' mean energy is 62 meV, and so the Huang–Rhys factor is 23. That makes the band 0.70 eV wide at half its height in the cold, and 0.77 eV at 300 K. The two states' parabolas cross 1.7 eV up, which is the classical barrier to capture without light. Any error in DD-RSH-CAM's gap passes into these energies. Stiff modes rule the phonons' mean energy, so the Huang–Rhys factor is a lower bound. This isn't the light of a transition within Nb's own d or f shells, which wasn't calculated. This hybrid's light, as it's calculated here, wasn't checked against measurement.", "Where Nb has a partly filled d or f shell, its levels are less sure, since its starting structures and spins come from semilocal functionals, and a hybrid too can misplace such a shell. Much of the conduction-band bottom lies on La, whose 4f levels r²SCAN misplaces, so the defect's levels are less sure than usual.", "In our tests on oxides of Zn, Cd or main-group metals, DD-RSH-CAM's gap was usually wider than the measured one, in nine of them by 0.7 eV on average. So this gap may be too wide, and levels may lie nearer one edge or both than is given.", "The search can miss holes that are trapped on separate anions, and the hybrid was given a further start for them only where its notes say so, on one choice of atoms. So a state with several holes may lie lower than any here, by some tenths of an eV or more, which would move or add levels on the valence band's side."]}, "run_times": ["HSE06 single point, with a search for lower states, in our DFT code, 2 runs (60 atoms): 315 to 327 s each on 8 vCPUs (AMD EPYC, Intel Xeon).", "HSE06 relaxation, with a search for lower states, in our DFT code, 11 runs (60 atoms): 194 to 4,025 s each on 8 vCPUs (AMD EPYC, Intel Xeon).", "HSE06 band edges of the host in our DFT code (5 atoms): 12 s on 16 vCPUs (AMD EPYC).", "HSE06 relaxation of the host's own cell in our DFT code (5 atoms): 23 s on 8 vCPUs (AMD EPYC).", "HSE06 band edges of the host in our DFT code (5 atoms): 26 s on 8 vCPUs (AMD EPYC).", "DD-RSH-CAM single point, with a search for lower states, in our DFT code, 2 runs (60 atoms): 382 to 609 s each on 8 vCPUs (AMD EPYC, Intel Xeon).", "DD-RSH-CAM relaxation, with a search for lower states, in our DFT code, 10 runs (60 atoms): 399 to 5,292 s each on 8 vCPUs (AMD EPYC, Intel Xeon).", "DD-RSH-CAM band edges of the host in our DFT code (5 atoms): 14 s on 16 vCPUs (AMD EPYC).", "DD-RSH-CAM relaxation of the host's own cell in our DFT code (5 atoms): 40 s on 8 vCPUs (Intel Xeon).", "DD-RSH-CAM band edges of the host in our DFT code (5 atoms): 98 s on 8 vCPUs (Intel Xeon).", "HSE06 single point of a reference in our DFT code, 2 runs (1 to 4 atoms): 20 to 67 s each on 8 vCPUs (AMD EPYC).", "r²SCAN single point, with a search for lower states, in our DFT code, 7 runs (60 atoms): 45 to 252 s each on 8 vCPUs (AMD EPYC, Intel Xeon).", "r²SCAN single point of a reference in our DFT code, 2 runs (1 to 4 atoms): 5 s each on 8 vCPUs (AMD EPYC).", "G₀W₀ of the host in our DFT code (5 atoms): 14 s on 16 vCPUs (AMD EPYC).", "G₀W₀ of a doped supercell in our DFT code, 3 runs (60 atoms): 58 to 91 s each on 16 vCPUs (AMD EPYC)."]}